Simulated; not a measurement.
{"formula": "KCuPO4·H2O", "space_group": "P2_1/c", "property": "refractive index and optical absorption", "method": {"name": "r²SCAN by independent particles, moved to HSE06's gap, without excitons, local fields, phonons or spin–orbit coupling", "program": "dft", "known_error": "We have no test on magnets, and in our tests on 54 other crystals with direct gaps over 1.2 eV, it missed the refractive index measured below the gap by 3% on average."}, "notes": ["The onsets share the error of HSE06's gap. In our tests on nine magnetic oxides of copper, HSE06's gap was always wider than the measured one, by 1.4 eV on average.", "Coordinates of k are in the reciprocal axes of the conventional cell.", "The remaining notes are on the crystal's structure and ground state.", "r²SCAN can choose the wrong magnetic order, or give one to a crystal that really has none."], "caution": "Some of these results are doubtful; see the notes after them.", "structure": {"cell": {"a": 10.505, "b": 6.789, "c": 6.698, "beta": 93.41}, "sites": [["K", "4e", 0.1817, 0.0759, 0.456], ["Cu", "4e", 0.4933, 0.206, 0.7209], ["H", "4e", 0.0888, 0.6213, 0.3353], ["H", "4e", 0.1021, 0.719, 0.6679], ["P", "4e", 0.3229, 0.53, 0.4945], ["O", "4e", 0.0486, 0.6727, 0.2109], ["O", "4e", 0.1869, 0.5273, 0.5556], ["O", "4e", 0.3368, 0.1208, 0.8244], ["O", "4e", 0.3646, 0.74, 0.437], ["O", "4e", 0.4182, 0.0328, 0.1763]], "relaxed_in": "r²SCAN", "starting_structure": "a measured one from the Crystallography Open Database"}, "values": {"refractive_index_at_long_wavelengths": 1.62, "electronic_permittivity": 2.63, "refractive_index_at_589_nm": 1.65, "refractive_index_at_589_nm_by_polarisation": {"at 30° from c": 1.59, "at 27° from a": 1.67, "along b": 1.68}, "birefringence_at_long_wavelengths": 0.074, "birefringence_at_589_nm": 0.095, "abbe_number": 29, "onset_of_direct_absorption_at_1_per_μm_eV": 4.06, "onset_above_band_gap_eV": 0.01, "onset_of_direct_absorption_at_10_per_μm_eV": 4.12, "direct_absorption_at_589_nm_per_μm": 0, "efficiency_of_an_ideal_solar_cell_0.5_μm_thick_by_direct_absorption_percent": 0.0}, "ground_state": {"method": "r²SCAN", "program": "dft", "energy_above_hull_meV_per_atom": 1, "magnetic_order": "antiferromagnetic"}, "notes_on_the_results": {"notes": ["Every transition is moved up by 2.30 eV, which makes the least direct gap 4.06 eV, as in HSE06. That is also its band gap, to within 0.02 eV.", "The transition across r²SCAN's least direct gap, at the zone-boundary point k = (0, 0.5, 0), is forbidden or nearly so: its Kane energy 2|p|²/m is under 0.01 eV. No transition at that point up to 3.0 eV higher has a mean Kane energy of 1 eV. But absorption is strong just above that gap, so the transition across the least direct gap doesn't describe the edge.", "Some polarisation reaches 1 per μm at 4.06 eV, and at 4.62 eV all of them do, a spread of 0.57 eV. The first polarisation lies along b and the last nearly perpendicular to the bc plane, 90° apart. In between, the strongest absorption falls back to 0.00 per μm, at 4.44 eV.", "Up to 11 eV, the mean ε₂, smoothed, has 5 peaks, of which the lowest in energy and the most prominent are 1.6 at 4.2 eV, 1.5 at 5.3 eV, 1.2 at 5.9 eV and 0.41 at 7.0 eV.", "The shift exceeds the gap that it corrects, so the strength of the absorption near the edge is uncertain. Where that absorption is strong, the index is uncertain too, even at long wavelengths. In a magnet one shift for all transitions is crude, and those within an ion's own shell, which colour many such crystals, are missing.", "The remaining notes are on the crystal's structure and ground state.", "Without a U, the gap in r²SCAN of a compound with moments on an open d shell can be several times too narrow."]}, "run_times": {"this_property": ["HSE06 single point with band energies (40 atoms, 18 k-points, bands at 6 k-points, spin-polarised): 2.5 min on 16 vCPUs (AMD EPYC).", "r²SCAN single point with independent-particle optics, 2 runs (40 atoms, 90 k-points, spin-polarised): 1.9 min (1 k-point for the optics, 55 empty bands) and 36 min (108 empty bands) on 16 vCPUs (AMD EPYC).", "Together these used 11 vCPU-hours."]}}